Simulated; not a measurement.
{"formula": "YPt2Si", "space_group": "Cmcm", "property": "Bader charges", "method": {"name": "r²SCAN, with Bader's analysis of the density", "program": "our DFT code", "known_error": "In our tests on over 100 crystals, our DFT code's and VASP's mean charges of an element differed by 0.01 e in the median, and by about 0.3 e at most, in perchlorates, where our DFT code's match a calculation with all the electrons."}, "notes": ["A Bader charge is not an oxidation state: in a salt it's usually smaller, and in an alloy it also counts how the atoms share the space.", "Our own script averages the atoms' charges, and gives any maximum of the density on a bond between two like atoms of a non-metal or metalloid to those atoms.", "Electrons between the atoms, as in an electride, count as an atom's unless the density has a maximum there.", "The values leave out spin–orbit coupling."], "caution": "The crystal's structure or ground state is in some doubt; see the notes after the results.", "structure": {"cell": {"a": 3.879, "b": 10.139, "c": 7.048}, "sites": [["Y", "4c", 0, 0.053, 0.25], ["Pt", "8f", 0, 0.3549, 0.0501], ["Si", "4c", 0, 0.7702, 0.25]], "relaxed_in": "r²SCAN", "starting_structure": "a calculated one from the Alexandria database"}, "values": {"mean_charges_e": {"Y": 1.8, "Pt": -1.24, "Si": 0.68}, "mean_basin_volumes_Å3": {"Y": 13.7, "Pt": 22.1, "Si": 11.4}}, "ground_state": {"method": "r²SCAN", "program": "our DFT code", "energy_above_hull_meV_per_atom": 18, "magnetic_order": "none"}, "notes_on_the_results": {"notes": ["The remaining notes are on the crystal's structure and ground state.", "The crystal lies 18 meV per atom above another structure of this formula, one from the Materials Project in space group Pnma."]}, "run_times": {"this_property": ["Our DFT code, r²SCAN single point with Bader charges (8 atoms, 750 k-points): 30 s on 4 vCPUs (AMD EPYC)."]}}